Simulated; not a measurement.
{"formula": "VFe2Al5", "space_group": "I4/mmm", "property": "relaxed structure and formation energy", "method": {"name": "r²SCAN", "program": "dft", "known_error": "On magnetic metals in our tests, it missed measured formation enthalpies by 0.08 eV per atom and volumes by 2% on average. Its competing phases and elements may have used any of our builds. Put on one zero, their energies agreed within 0.13 meV per atom in nine of ten, but about one magnetic run in fifty ended in another state."}, "notes": ["A learned potential took the relaxation's first steps, and DFT finished it. No distortion of lower symmetry was looked for, except any that an order of spins or orbitals brings, so the crystal may be unstable against one.", "The hull is built from a list of measured and predicted phases of these elements, in the same method. Most of those were relaxed by a learned potential and then loosely by DFT, which in a few left the potential's cell as it was.", "In our tests the cohesive energies of 22 transition metals missed by 0.4 eV per atom on average, and a compound carries its elements' errors in proportion.", "The states at the Fermi level are averaged over about 0.1 eV.", "A label such as Al1 counts that element's sites, in the structure's order.", "The formation energy is relative to bcc V, ferromagnetic bcc Fe and fcc Al.", "Our list of phases has no other structure of this formula, so none was compared.", "r²SCAN puts the magnetic metals Cr, Fe and Co too low in energy beside many of their compounds, so one that has been made can seem unstable, most of all where that element is among its competing phases. In our tests, the formation energies of CoSb, Co₂P, Zr₂Co, HfCo₂, FeGe, FeSi and Cr₃Si lay about 0.1 to 0.2 eV per atom above measured ones, but those of Pt's alloys with Cr or Fe (CrPt₃, FePt, FePt₃ and Fe₃Pt) lay about as far below.", "r²SCAN can give a metal moments that are too large, or that the real one lacks, and can choose the wrong order."], "caution": "Some of these results are doubtful; see the notes after them.", "structure": {"cell": {"a": 3.765, "c": 15.347}, "sites": [["V", "2a", 0, 0, 0], ["Fe", "4e", 0, 0, 0.2504], ["Al", "2b", 0, 0, 0.5], ["Al", "8g", 0, 0.5, 0.133]], "relaxed_in": "r²SCAN", "before_relaxation": {"source": "a guess, made by putting other elements into a known structure and scaling its cell", "space_group": "I4/mmm", "cell": {"a": 3.89, "c": 14.278}, "sites": [["V", "2a", 0, 0, 0], ["Fe", "4e", 0, 0, 0.2436], ["Al", "2b", 0, 0, 0.5], ["Al", "8g", 0, 0.5, 0.1469]]}}, "values": {"formation_energy_eV_per_atom": -0.242, "energy_above_hull_meV_per_atom": 48, "cohesive_energy_eV_per_atom": 4.24, "band_gap_eV": 0.0, "states_at_fermi_level_per_eV_per_atom": 0.37, "unenhanced_sommerfeld_coefficient_mJ_per_K2_per_mol_of_atoms": 0.88, "density_g_per_cm3": 4.54, "volume_Å3_per_atom": 13.6, "magnetic_order": "antiferromagnetic", "kind_of_order_is_decided_in_this_method": false, "net_moment_μB_per_formula_unit": 0.0, "dimensions_of_bonding": 3, "is_polar": false, "nearest_neighbours_Å": {"Fe–Al": 2.6, "V–Al": 2.66}, "neighbours": {"V": "12 Al (4 at 2.66 and 8 at 2.78 Å) [cuboctahedron]", "Fe": "8 Al (4 at 2.60 and 4 at 2.61 Å) and 4 Fe at 2.66 Å [cuboctahedron]", "Al1": "4 V at 2.66 Å and 8 Al at 2.78 Å [cuboctahedron]", "Al2": "4 Fe (2 at 2.60 and 2 at 2.61 Å), 6 Al (4 at 2.66 and 2 at 2.78 Å) and 2 V at 2.78 Å [cuboctahedron]"}, "shortest_distances_of_other_pairs_Å": {"V–V": 3.77, "V–Fe": 3.84}, "lowest_mixture_of_other_formulas": [{"formula": "VAl3", "space_group": "I4/mmm", "share_of_atoms": 0.5, "formation_energy_eV_per_atom": -0.336, "structure_is_from": "the Materials Project"}, {"formula": "Fe3Al4", "space_group": "C2/m", "share_of_atoms": 0.35, "formation_energy_eV_per_atom": -0.251, "structure_is_by_analogy": true}, {"formula": "Fe2Al", "space_group": "P-3m1", "share_of_atoms": 0.15, "formation_energy_eV_per_atom": -0.227, "structure_is_from": "Alexandria"}], "energy_above_that_mixture_meV_per_atom": 48}, "notes_on_the_results": {"notes": ["The magnetic order is undecided, since the lowest states are too close to rank with confidence."]}, "run_times": {"relaxation_and_ground_state": ["The learned potential PET-OMat, first guess at the structure, which DFT may not use (8 atoms): 9 s on 4 vCPUs (AMD EPYC).", "r²SCAN single point, 21 runs: from 6 s (8 atoms, 400 k-points, light settings) to 44 s (16 atoms, 196 k-points, spin-polarised, light settings) on 4 vCPUs (AMD EPYC), summing to 4.3 min.", "r²SCAN single point, 14 runs (spin-polarised): from 5 s (16 atoms, 200 k-points, light settings) to 31 s (32 atoms, 144 k-points, light settings) on 16 vCPUs (AMD EPYC), summing to 3.0 min.", "r²SCAN relaxation, with its SCF unconverged (8 atoms, 400 k-points, spin-polarised, 3 steps): 70 s on 16 vCPUs (AMD EPYC).", "r²SCAN relaxation (8 atoms, 400 k-points, spin-polarised, 12 steps): 4.5 min on 16 vCPUs (AMD EPYC).", "r²SCAN relaxation, 7 runs (spin-polarised): from 9 s (8 atoms, 400 k-points, 3 steps) to 24 s (16 atoms, 392 k-points, 6 steps) on 16 vCPUs (AMD EPYC), summing to 98 s.", "r²SCAN single point (8 atoms, 400 k-points, spin-polarised, light settings): 22 s on 4 vCPUs (AMD EPYC).", "r²SCAN single point with band energies (16 atoms, 392 k-points, bands at 123 k-points, spin-polarised): 24 s on 16 vCPUs (AMD EPYC).", "Together these used 3.2 vCPU-hours."]}}